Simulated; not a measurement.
{"formula": "KTl2AgF8", "space_group": "Pmmm", "property": "orbital make-up of the electronic states", "method": {"name": "r²SCAN, with Löwdin's projections of the states", "program": "our DFT code", "known_error": "In our tests on 61 crystals, our DFT code and VASP agreed within 0.05 eV on a centre and 1 point on a share nine times in ten, but another choice of orbitals often changes a share by 10 to 60% of itself, and typically moves a centre by 0.1 eV, or by 0.3 for an early metal's d and 0.7 for a metal's p."}, "notes": ["Our DFT code projects the states on free atoms' orbitals, made orthogonal by Löwdin's method, and our own script averages over energy, so counts and shares are approximate.", "A shell's centre is the mean energy of the middle 80% of its filled states, over all its element's atoms, and its marks are the means around their 10% and 90% points. Its count includes its share of the bonds, so a formally empty shell has one too.", "What a shell has below the lowest energy that is counted, as in the 2s bands of N, O and F, is left out, so its count can be short.", "Energies are from the valence-band top, and states are counted down to −12 eV, or −17 for K 3p and Tl 6s. A shell may have gaps between its marks, so its centre is a mean and needn't be a level. Weight in a distant band can pull a mark far out, and the centre too.", "The shares of the highest filled and the lowest empty state are means over any states that are degenerate with them. Those within 0.3 eV can differ, since a flatter band nearby can outweigh that state.", "The rest of the states lies in shells that aren't named, such as most elements' outer s, or in no orbital, as between the atoms. Most metals' empty p shells aren't projected on, so their neighbours' counts and shares take in part of that weight.", "These states are calculated without spin–orbit coupling, which would split Tl 6p.", "The remaining notes are on the crystal's structure and ground state.", "r²SCAN puts Cu's and Ag's filled d levels too high, so such a compound's gap is typically 1 to 2 eV too narrow, and can close.", "With spin–orbit coupling a gap in r²SCAN is usually too narrow, so it needn't be nearer the real one than the gap without."], "structure": {"cell": {"a": 3.806, "b": 6.03, "c": 7.589}, "sites": [["K", "1a", 0, 0, 0], ["Tl", "2t", 0.5, 0.5, 0.252], ["Ag", "1c", 0, 0, 0.5], ["F", "2o", 0.5, 0.2921, 0], ["F", "2p", 0.5, 0.2839, 0.5], ["F", "4u", 0, 0.2882, 0.2559]], "relaxed_in": "r²SCAN", "starting_structure": "a calculated one from the Alexandria database"}, "values": {"filled_shells": {"K 3p": {"electrons_per_atom": 6.0, "centre_eV": -10.89, "lower_mark_eV": -11.0, "upper_mark_eV": -10.6}, "Tl 6s": {"electrons_per_atom": 0.7, "centre_eV": -6.49, "lower_mark_eV": -7.2, "upper_mark_eV": -5.9}, "Tl 6p": {"electrons_per_atom": 0.5, "centre_eV": -4.48, "lower_mark_eV": -5.0, "upper_mark_eV": -3.4}, "Ag 4d": {"electrons_per_atom": 9.9, "centre_eV": -0.45, "lower_mark_eV": -2.0, "upper_mark_eV": -0.1}, "F 2p": {"electrons_per_atom": 5.6, "centre_eV": -3.46, "lower_mark_eV": -5.4, "upper_mark_eV": -2.4}}, "shares_within_0.3_eV_of_the_valence_band_top_percent": {"Ag 4d": 84, "F 2p": 14, "the rest": 1}, "shares_within_0.3_eV_of_the_conduction_band_bottom_percent": {"Tl 6s": 44, "F 2p": 20, "Ag 4d": 3, "Tl 6p": 1, "the rest": 32}, "shares_of_the_highest_filled_state_percent": {"Ag 4d": 81, "F 2p": 18, "the rest": 1}, "shares_of_the_lowest_empty_state_percent": {"Tl 6s": 42, "F 2p": 17, "Ag 4d": 5, "the rest": 36}}, "ground_state": {"method": "r²SCAN", "program": "our DFT code", "energy_above_hull_meV_per_atom": 38, "magnetic_order": "none"}, "notes_on_the_results": {"notes": ["The highest energy at which K 3p holds most of the states is −10.85 eV, with no empty range between that and the next filled states.", "The remaining notes are on the crystal's structure and ground state.", "The crystal's relaxation began in space group P-1 with 12 atoms in the primitive cell, and ended within 0.03 Å of the higher symmetry of space group Pmmm."]}, "run_times": {"this_property": ["Our DFT code, r²SCAN single point with density of states (12 atoms, 160 k-points, 1,080-point k-mesh for the density of states): 42 s on 16 vCPUs (Intel Xeon)."]}}